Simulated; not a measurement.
{"formula": "Na2PbGeCl6", "space_group": "R3", "property": "orbital make-up of the electronic states", "method": {"name": "r²SCAN+rVV10, with Löwdin's projections of the states", "program": "our DFT code", "known_error": "In our tests on 61 crystals, our DFT code and VASP agreed within 0.05 eV on a centre and 1 point on a share nine times in ten, but another choice of orbitals often changes a share by 10 to 60% of itself, and typically moves a centre by 0.1 eV, or by 0.3 for an early metal's d and 0.7 for a metal's p."}, "notes": ["Our DFT code projects the states on free atoms' orbitals, made orthogonal by Löwdin's method, and our own script averages over energy, so counts and shares are approximate.", "A shell's centre is the mean energy of the middle 80% of its filled states, over all its element's atoms, and its marks are the means around their 10% and 90% points. Its count includes its share of the bonds, so a formally empty shell has one too.", "Energies are from the valence-band top, and states are counted down to −17 eV. A shell may have gaps between its marks, so its centre is a mean and needn't be a level. Weight in a distant band can pull a mark far out, and the centre too.", "The shares of the highest filled and the lowest empty state are means over any states that are degenerate with them. Those within 0.3 eV can differ, since a flatter band nearby can outweigh that state.", "The rest of the states lies in shells that aren't named, such as most elements' outer s, or in no orbital, as between the atoms. Most metals' empty p shells aren't projected on, so their neighbours' counts and shares take in part of that weight.", "These states are calculated without spin–orbit coupling, which would split Pb 6p.", "The remaining notes are on the crystal's structure and ground state.", "Without spin–orbit coupling, the gap in r²SCAN+rVV10 of a halide of Tl or Pb is typically about 10% too narrow.", "With spin–orbit coupling a gap in r²SCAN+rVV10 is usually too narrow, so it needn't be nearer the real one than the gap without."], "values": {"filled_shells": {"Pb 6s": {"electrons_per_atom": 1.9, "centre_eV": -6.31, "lower_mark_eV": -8.2, "upper_mark_eV": -0.9}, "Pb 6p": {"electrons_per_atom": 1.3, "centre_eV": null, "lower_mark_eV": null, "upper_mark_eV": -1.8}, "Ge 4s": {"electrons_per_atom": 1.9, "centre_eV": -5.53, "lower_mark_eV": -9.3, "upper_mark_eV": -0.4}, "Ge 4p": {"electrons_per_atom": 1.5, "centre_eV": null, "lower_mark_eV": null, "upper_mark_eV": -1.8}, "Cl 3p": {"electrons_per_atom": 5.5, "centre_eV": -2.22, "lower_mark_eV": -3.8, "upper_mark_eV": -1.2}}, "shares_within_0.3_eV_of_the_valence_band_top_percent": {"Cl 3p": 65, "Ge 4s": 21, "Pb 6s": 5, "Ge 4p": 4, "Pb 6p": 3, "the rest": 2}, "shares_within_0.3_eV_of_the_conduction_band_bottom_percent": {"Pb 6p": 40, "Ge 4p": 38, "Cl 3p": 10, "the rest": 13}, "shares_of_the_highest_filled_state_percent": {"Cl 3p": 63, "Ge 4s": 19, "Pb 6s": 8, "Ge 4p": 5, "Pb 6p": 4, "the rest": 2}, "shares_of_the_lowest_empty_state_percent": {"Pb 6p": 40, "Ge 4p": 38, "Cl 3p": 8, "the rest": 14}}, "structure": {"cell": {"a": 7.132, "c": 18.422}, "sites": [["Na", "3a", 0, 0, 0], ["Na", "3a", 0, 0, 0.4891], ["Pb", "3a", 0, 0, 0.1954], ["Ge", "3a", 0, 0, 0.683], ["Cl", "9b", 0.0067, 0.3009, 0.0989], ["Cl", "9b", 0.0278, 0.7366, 0.6016]], "relaxed_in": "r²SCAN+rVV10", "starting_structure": "a calculated one from the Alexandria database"}, "ground_state": {"method": "r²SCAN+rVV10", "program": "our DFT code", "energy_above_hull_meV_per_atom": 49, "magnetic_order": "none"}, "notes_on_the_results": {"notes": ["Part of Pb 6p lies far down, among the s bands, which pull its lower mark down to −14.4 eV, and can pull its centre too, which comes out at −4.47 eV, so neither is given as a value.", "Part of Ge 4p lies far down, among the s bands, which pull its lower mark down to −14.7 eV, and can pull its centre too, which comes out at −4.70 eV, so neither is given as a value."]}, "run_times": {"this_property": ["Our DFT code, r²SCAN+rVV10 single point with density of states (10 atoms, 5×5×5 k-mesh, 10×10×10 k-mesh for the density of states): 94 s on 16 vCPUs (Intel Xeon)."]}}